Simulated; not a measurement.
{"formula": "YSc(AsO4)2", "space_group": "I-4m2", "property": "Seebeck coefficient against doping and temperature", "of": {"carriers": "holes"}, "method": {"name": "Boltzmann equation at a constant relaxation time, on HSE06's bands with spin–orbit coupling, as our own script fitted them to its levels and r²SCAN's", "program": "Our DFT code and BoltzTraP2 26.3.1", "known_error": "In our only tests with gaps over 1 eV in r²SCAN, on three oxides and TiCoSb, whose gaps reach 2.2 eV, it fell short of all 14 measured coefficients, typically by a third."}, "notes": ["BoltzTraP2 interpolated the bands from 134 k-points that symmetry leaves distinct, and misses further points near the edges by about 1 meV.", "Each mass is that of one parabolic band with as many holes and the same conductivity or Seebeck coefficient.", "The values without an axis are for grains of all orientations side by side.", "While one sign of carrier conducts, the coefficient depends on how the relaxation time changes with energy, and not on its length. The second set of values has scattering in proportion to the density of states, which in doped crystals missed measurements by more, nearly always falling short, and sometimes had the wrong sign.", "Doping only moves the Fermi level in the static crystal's bands, which is crude at 10²¹ per cm³. Phonon drag and polarons are left out, and whether the crystal can be so doped or so heated isn't calculated.", "The remaining notes are on the crystal's structure and ground state.", "The gap in r²SCAN is typically 20 to 30% too narrow, by our tests."], "caution": "Some of these results are doubtful; see the notes after them.", "values": {"net_doping_per_cm3": [1e+18, 1e+19, 1e+20, 1e+21], "seebeck_coefficient_microvolt_per_K": {"300 K": [720, 522, 328, 161], "600 K": [824, 626, 428, 236], "900 K": [867, 669, 471, 275]}, "seebeck_coefficient_with_scattering_by_density_of_states_microvolt_per_K": {"300 K": [634, 436, 243, 96], "600 K": [750, 551, 355, 175], "900 K": [810, 612, 414, 223]}, "seebeck_coefficient_by_axis_microvolt_per_K": {"a": {"300 K": [710, 512, 318, 151], "600 K": [810, 612, 414, 223], "900 K": [855, 657, 459, 263]}, "c": {"300 K": [768, 570, 374, 194], "600 K": [864, 666, 468, 271], "900 K": [896, 697, 499, 300]}}, "conductivity_over_relaxation_time_1e18_per_ohm_m_s": {"300 K": [0.0096, 0.096, 0.96, 9.4], "600 K": [0.0089, 0.089, 0.89, 8.7], "900 K": [0.008, 0.08, 0.8, 7.8]}, "conductivity_over_relaxation_time_by_axis_1e18_per_ohm_m_s": {"a": {"300 K": [0.012, 0.12, 1.2, 11], "600 K": [0.01, 0.1, 0.99, 9.5], "900 K": [0.0084, 0.084, 0.84, 8.1]}, "c": {"300 K": [0.005, 0.051, 0.52, 6.1], "600 K": [0.0068, 0.068, 0.68, 7.2], "900 K": [0.0072, 0.072, 0.72, 7.3]}}, "fermi_level_below_the_valence_band_top_eV": {"300 K": [-0.15, -0.09, -0.02, 0.06], "600 K": [-0.36, -0.24, -0.12, 0.01], "900 K": [-0.59, -0.41, -0.23, -0.05]}, "conductivity_mass_in_electron_masses": {"300 K": [2.9, 2.9, 2.9, 3.0], "600 K": [3.2, 3.2, 3.2, 3.2], "900 K": [3.5, 3.5, 3.5, 3.6]}, "seebeck_mass_in_electron_masses": {"300 K": [5.8, 5.8, 5.9, 6.8], "600 K": [6.5, 6.5, 6.5, 6.5], "900 K": [6.0, 6.0, 6.0, 6.0]}, "highest_power_factor_over_relaxation_time_1e10_W_per_m_K2_s": {"300 K": 24, "600 K": 49, "900 K": 59}, "doping_at_that_power_factor_per_cm3": {"300 K": 1e+21, "600 K": 1e+21, "900 K": 1e+21}, "seebeck_coefficient_at_that_power_factor_microvolt_per_K": {"300 K": 161, "600 K": 236, "900 K": 275}, "gap_of_these_bands_eV": 5.94}, "structure": {"cell": {"a": 6.917, "c": 6.192}, "sites": [["Y", "2a", 0, 0, 0], ["Sc", "2c", 0, 0.5, 0.25], ["As", "2b", 0, 0, 0.5], ["As", "2d", 0, 0.5, 0.75], ["O", "8i", 0.1878, 0, 0.6749], ["O", "8i", 0.3205, 0, 0.0669]], "relaxed_in": "r²SCAN", "starting_structure": "a calculated one from the Alexandria database"}, "ground_state": {"method": "r²SCAN", "program": "our DFT code", "energy_above_hull_meV_per_atom": 19, "magnetic_order": "none"}, "repeats": [{"of": "Boltzmann transport at a constant relaxation time", "report": ["VASP repeated HSE06, without spin–orbit coupling and on a coarser k-mesh, at 38 of the fit's k-points, chiefly those near the carriers' band edges. Its levels near the edges there differ from our DFT code's by up to 5 meV, and the fit was made again with those differences added. What the finer mesh and the coupling do to the bands is still our DFT code's, and is unchecked. The interpolation, the sums and what is assumed of the scattering are the same for both codes.", "The bands then have a gap of 5.94 eV.", "At the same dopings, the Seebeck coefficients in μV/K are 719, 521, 328 and 160 at 300 K; 823, 625, 428 and 236 at 600 K; 867, 669, 471 and 274 at 900 K.", "The doped conductivities over the relaxation time, in 10¹⁸/(Ω m s), are 0.0096, 0.096, 0.96 and 9.4 at 300 K; 0.0089, 0.089, 0.89 and 8.7 at 600 K; 0.008, 0.08, 0.8 and 7.8 at 900 K."], "run_times": {"this_calculation": ["Our DFT code, HSE06 single point with band energies, 7 runs (12 atoms, 3×3×3 k-mesh): from 10 s (bands at 6 k-points) to 21 s (bands at 5 k-points) on 16 vCPUs (Intel Xeon), summing to 94 s.", "BoltzTraP2, band interpolation and Boltzmann transport (12 atoms, 26 bands, 134 irreducible k-points): 10 s on 4 vCPUs (Intel Xeon).", "BoltzTraP2, band interpolation and search for valleys (12 atoms, 26 bands, 134 irreducible k-points): 3 s on 4 vCPUs (Intel Xeon)."]}}], "notes_on_the_results": {"notes": ["The bands are r²SCAN's, corrected by a fit to HSE06's own levels at 42 k-points. Near the edges the fit misses a point that is left out of it by about 4 meV, on average.", "The bands have a gap of 5.94 eV, against a gap of 4.65 eV in r²SCAN with spin–orbit coupling.", "Within 0.3 eV of their top, the valence bands have maxima at Γ (one valley), at the zone-boundary point k = (0.5, 0, 0.5) (4 valleys, in one spin–orbit branch, 0.06 eV lower), at a point near k = (0.01, 0, 0.39) (2 valleys, 0.12 eV lower) and at a point near k = (0, 0, 0.43) (2 valleys, 0.13 eV lower). Here k is in the reciprocal axes of the conventional cell. Valleys with a barrier of under 15 meV between them count as one. Where the coupling parts the spins, a valley that is named for a point may lie beside it.", "The highest power factor is sought among the dopings of 10¹⁷ to 10²¹ per cm³ that give the coefficient the carriers' own sign, and leave the Fermi level within 0.5 eV of the gap. At 300, 600 and 900 K it is still rising at one of those limits."]}, "run_times": {"this_property": ["Our DFT code, r²SCAN+SOC single point with band energies, 4 runs (12 atoms, 4×4×4 k-mesh): from 8 s (bands at 16 k-points) to 29 s (bands at 104 k-points) on 16 vCPUs (Intel Xeon), summing to 69 s.", "Our DFT code, r²SCAN+SOC single point with band energies (12 atoms, 4×4×4 k-mesh, bands at 6 k-points): 18 s on 4 vCPUs (Intel Xeon).", "Our DFT code, HSE06+SOC single point with band energies, 2 runs (12 atoms, 3×3×3 k-mesh, light settings): 71 s (bands at 20 k-points) and 1.7 min (bands at 16 k-points) on 16 vCPUs.", "BoltzTraP2, band interpolation and Boltzmann transport (12 atoms, 26 bands, 134 irreducible k-points): 10 s on 4 vCPUs (Intel Xeon).", "BoltzTraP2, band interpolation and search for valleys (12 atoms, 26 bands, 134 irreducible k-points): 3 s on 4 vCPUs (Intel Xeon)."]}}